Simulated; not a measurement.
{"formula": "Co3Al2Si3O12", "space_group": "Ia-3d", "property": "the elastic constants, and the bulk, shear and Young's moduli", "method": {"name": "small strains, starting from the crystal as relaxed in MS2", "program": "VASP 6.6.1", "run_in": "MS2", "as_run": ["VASP strained the relaxed crystal, in MS2."], "in_general": "The cell is strained slightly along each independent direction, its atoms are relaxed, and the elastic constants are read from the stresses, in the ground state's own method and magnetic order. The moduli are Hill's means for a dense polycrystal at 0 K. They say how a perfect crystal gives at first, and nothing of when it yields or breaks. Our DFT code, VASP or ABINIT gives the forces and stresses, and our own scripts fit the constants to them. Outside our DFT code they also relax the atoms, and they correct VASP's stress for its cutoff."}, "notes": ["VASP strained the relaxed crystal, in MS2."], "structure": {"cell": {"a": 11.429}, "sites": [["Co", "24c", 0.125, 0, 0.25], ["Al", "16a", 0, 0, 0], ["Si", "24d", 0.375, 0, 0.25], ["O", "96h", 0.0336, 0.052, 0.6527]], "relaxed_in": "MS2", "starting_structure": "a measured one from the Crystallography Open Database"}, "values": {"bulk_modulus_in_GPa": 185, "shear_modulus_in_GPa": 93, "Young's_modulus_in_GPa": 240}, "notes_on_the_results": {"notes": ["Elastic constants in GPa (atoms relaxed under strains of about 1%): C₁₁ = 313, C₁₂ = 121, C₄₄ = 91.5.", "A polycrystal, by Hill's mean: bulk modulus 185 GPa, shear modulus 93.2 GPa, Young's modulus 240 GPa, Poisson's ratio 0.28."]}, "run_times": {"this_calculation": ["The learned potential PET-OMat, finite-difference Hessian to precondition DFT's relaxation, 3 runs (80 atoms): 23 to 37 s each on 4 vCPUs (AMD EPYC), summing to 97 s.", "VASP, MS2 relaxation in a fixed cell for the elastic constants, 3 runs (80 atoms, 3×3×3 k-mesh, spin-polarised): from 44 min (2 steps) to 3.4 h (4 steps) on 32 vCPUs, summing to 7.0 h.", "Together these used 223 vCPU-hours."]}}